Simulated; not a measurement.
{"formula": "Ca2AgZnN", "space_group": "P2_1/m", "property": "plasma frequency and Fermi velocity", "method": {"name": "r²SCAN", "program": "The DFT code and BoltzTraP2 26.3.1", "known_error": "In our tests on 28 metals, its plasma frequencies missed the measured ones by 13% in the median and were mostly too high, most of all in the magnets Fe and FeSn, at 1.7 and 2.6 times the measured."}, "notes": ["BoltzTraP2 interpolated the bands from 777 irreducible k-points. The sums over the Fermi surface are at 300 K, without spin–orbit coupling. The plasma frequency is Drude's, unscreened. All electrons are taken to have one mean free path λ, which isn't calculated. Correlations that make electrons heavier are left out."], "structure": {"cell": {"a": 7.668, "b": 3.566, "c": 7.973, "beta": 115.05}, "sites": [["Ca", "2e", 0.1299, 0.25, 0.3781], ["Ca", "2e", 0.1906, 0.25, 0.0025], ["Ag", "2e", 0.6544, 0.25, 0.2744], ["Zn", "2e", 0.5672, 0.25, 0.637], ["N", "2e", 0.8464, 0.25, 0.809]], "relaxed_in": "r²SCAN", "starting_structure": "a calculated one from the Alexandria database"}, "values": {"plasma_frequency_eV": 3.37, "rms_fermi_velocity_1e5_m_per_s": 5.17, "resistivity_times_mean_free_path_1e-16_ohm_m2": 25.5, "lowest_plasma_frequency_eV": 1.79, "highest_plasma_frequency_eV": 5.15, "resistivity_times_mean_free_path_along_best_axis_1e-16_ohm_m2": 12.5, "resistivity_times_mean_free_path_along_worst_axis_1e-16_ohm_m2": 62.4}, "ground_state": {"method": "r²SCAN", "program": "dft", "energy_above_hull_meV_per_atom": 50, "magnetic_order": "none"}, "notes_on_the_results": {"notes": ["The plasma frequency is 5.15 eV along b, 2.10 at 6° from a and 1.79 at 6° from the normal to the ab plane, with a root mean square of 3.37. On their own k-mesh, these sums have 0.32 states per eV and atom at the Fermi level.", "The resistivity times λ is 12.5 × 10⁻¹⁶ Ω m² along b, 46.4 at 3° from a and 62.4 at 3° from the normal to the ab plane, with a harmonic mean of 25.5."]}, "run_times": {"this_property": ["r²SCAN single point with band energies, 5 runs (10 atoms, 240 k-points): from 10 s (bands at 320 k-points) to 17 s (bands at 777 k-points) on 16 vCPUs (AMD EPYC), summing to 68 s.", "BoltzTraP2, band interpolation and Boltzmann transport, 3 runs (10 atoms, 3 bands): from 2 s (117 irreducible k-points) to 4 s (777 irreducible k-points) on 4 vCPUs (Intel Xeon), summing to 9 s.", "Together these used 19 vCPU-minutes."]}}